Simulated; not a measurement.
{"formula": "Ba2MgAu4Al3", "space_group": "P-4m2", "property": "plasma frequency and Fermi velocity", "method": {"name": "r²SCAN", "program": "The DFT code and BoltzTraP2 26.3.1", "known_error": "In our tests on 28 metals, its plasma frequencies missed the measured ones by 13% in the median and were mostly too high, most of all in the magnets Fe and FeSn, at 1.7 and 2.6 times the measured."}, "notes": ["BoltzTraP2 interpolated the bands from 594 irreducible k-points. The sums over the Fermi surface are at 300 K, without spin–orbit coupling. The plasma frequency is Drude's, unscreened. All electrons are taken to have one mean free path λ, which isn't calculated. Correlations that make electrons heavier are left out."], "structure": {"cell": {"a": 4.717, "c": 10.461}, "sites": [["Ba", "2g", 0, 0.5, 0.2545], ["Mg", "1a", 0, 0, 0], ["Au", "1c", 0.5, 0.5, 0.5], ["Au", "1d", 0, 0, 0.5], ["Au", "2g", 0, 0.5, 0.8687], ["Al", "1b", 0.5, 0.5, 0], ["Al", "2g", 0, 0.5, 0.6158]], "relaxed_in": "r²SCAN", "starting_structure": "a calculated one from the Alexandria database"}, "values": {"plasma_frequency_eV": 4.1, "rms_fermi_velocity_1e5_m_per_s": 4.62, "resistivity_times_mean_free_path_1e-16_ohm_m2": 15.2, "lowest_plasma_frequency_eV": 3.52, "highest_plasma_frequency_eV": 4.36, "resistivity_times_mean_free_path_along_best_axis_1e-16_ohm_m2": 13.1, "resistivity_times_mean_free_path_along_worst_axis_1e-16_ohm_m2": 22.7}, "ground_state": {"method": "r²SCAN", "program": "dft", "energy_above_hull_meV_per_atom": 43, "magnetic_order": "none"}, "notes_on_the_results": {"notes": ["The plasma frequency is 4.36 eV in the ab plane and 3.52 along c, with a root mean square of 4.10. On their own k-mesh, these sums have 0.70 states per eV and atom at the Fermi level.", "The resistivity times λ is 13.1 × 10⁻¹⁶ Ω m² in the ab plane and 22.7 along c, with a harmonic mean of 15.2."]}, "run_times": {"this_property": ["r²SCAN single point with band energies (10 atoms, 196 k-points, bands at 40 k-points): 21 s on 4 vCPUs (AMD EPYC).", "r²SCAN single point with band energies, 6 runs (10 atoms, 196 k-points): from 14 s (bands at 105 k-points) to 28 s (bands at 594 k-points) on 16 vCPUs (AMD EPYC), summing to 2.0 min.", "BoltzTraP2, band interpolation and Boltzmann transport, 4 runs (10 atoms, 8 bands): from 4 s (40 irreducible k-points) to 8 s (594 irreducible k-points) on 4 vCPUs (Intel Xeon), summing to 24 s.", "Together these used 35 vCPU-minutes."]}}